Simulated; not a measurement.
{"formula": "SrMoO3", "space_group": "P4/mmm", "property": "Raman spectrum", "method": {"name": "harmonic modes at Γ, from force constants by displacements in r²SCAN+U", "program": "The DFT code, with our own scripts for the modes and their symmetries", "known_error": "In our tests on 8 metals, half of 23 measured Raman lines were met within 2.1%, but three were 13 to 15% off."}, "notes": ["Scattering by magnons is left out.", "The k-points can move a metal's low modes far: in our tests a denser mesh raised one by half in one metal, and made a large imaginary one real in another.", "The remaining notes are on the crystal's structure and ground state.", "r²SCAN+U can choose the wrong magnetic order, or give one to a crystal that really has none.", "With a U, an order of the d orbitals can distort a crystal far more than it really does."], "caution": "The crystal's structure or ground state is in some doubt; see the notes after the results.", "values": {"lines_allowed_by_symmetry": 0, "strongest_line_cm-1": null, "strongest_line_percent_of_area": null, "strongest_line_efficiency_1e-9_per_cm_per_sr": 0, "total_efficiency_1e-9_per_cm_per_sr": 0, "lines": [], "optical_modes_by_where_symmetry_allows_them": {"infrared": "3A2u + 4Eu", "neither Raman nor infrared": "B2u"}}, "structure": {"cell": {"a": 4.063, "c": 3.905}, "sites": [["Sr", "1a", 0, 0, 0], ["Mo", "1d", 0.5, 0.5, 0.5], ["O", "1c", 0.5, 0.5, 0], ["O", "2e", 0, 0.5, 0.5]], "relaxed_in": "r²SCAN+U (U = 2.7 eV on Mo)", "starting_structure": "a calculated one from the Materials Project"}, "ground_state": {"method": "r²SCAN+U", "program": "dft", "energy_above_hull_meV_per_atom": 30, "magnetic_order": "antiferromagnetic"}, "notes_on_the_results": {"notes": ["There is no first-order Raman line. Weaker scattering by pairs of phonons isn't calculated.", "Its harmonic spectrum, by frozen waves, has a mode of 1674i cm⁻¹ at A, so the crystal may distort at 0 K, and all of this is for the undistorted structure. With a Hubbard U, so large an imaginary mode probably means that the electrons' calculated state is itself unstable, or nearly so, to an order of charges or orbitals that its cell or symmetry leaves out. It then doesn't show that the real crystal distorts. The numbers here are for that same state, and may be far off. r²SCAN can invent an imaginary mode in a magnetic metal: in our test it gave a stable ferromagnet (hcp Co) a large one, in two programs.", "The remaining notes are on the crystal's structure and ground state.", "The crystal's relaxation began in space group Pm-3m with 5 atoms in the primitive cell, and didn't keep that symmetry.", "The crystal lies 30 meV per atom above another structure of this formula, one from the Materials Project in space group P-1.", "The crystal comes out as a metal with its U, which suits insulators: a U favours moments, and an order of charges or orbitals that would open a gap can be missed."]}, "run_times": {"this_property": ["r²SCAN+U finite-difference Γ-point phonons with their ground state (10 atoms, 648 k-points, spin-polarised): 6.7 min on 16 vCPUs (AMD EPYC)."]}}